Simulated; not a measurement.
{"formula": "La2PdScO6", "space_group": "C2/m", "property": "band gap and magnetic moments under pressure", "method": {"name": "r²SCAN, from cells of slightly less and more volume with the shape and atoms relaxed, at 0 K", "program": "dft", "known_error": "In our tests of r²SCAN on nine mostly stiff crystals without moments, the gap's dE/d ln V was on average 1.0 eV from the measured one and its dE/dP 7 meV per GPa, though a soft crystal's error per GPa can be many times that, and those tests say nothing of a magnet's slopes."}, "notes": ["The remaining notes are on the crystal's structure and ground state.", "r²SCAN can choose the wrong magnetic order, or give one to a crystal that really has none."], "caution": "Some of these results are doubtful; see the notes after them.", "values": {"gap_slope_with_pressure_meV_per_GPa": -6.6, "gap_slope_with_log_volume_eV": 0.98, "least_direct_gap_slope_with_log_volume_eV": 0.66, "log_moment_slope_with_log_volume": 0.19, "hydrostatic_bulk_modulus_GPa": 148}, "structure": {"cell": {"a": 10.051, "b": 5.572, "c": 5.657, "beta": 123.13}, "sites": [["La", "4i", 0.2538, 0, 0.7693], ["Pd", "2a", 0, 0, 0], ["Sc", "2d", 0, 0.5, 0.5], ["O", "4i", 0.263, 0, 0.3677], ["O", "8j", 0.0613, 0.2477, 0.8151]], "relaxed_in": "r²SCAN", "starting_structure": "a calculated one from the Alexandria database"}, "ground_state": {"method": "r²SCAN", "program": "dft", "energy_above_hull_meV_per_atom": 66, "band_gap_eV": 1.07, "magnetic_order": "antiferromagnetic"}, "notes_on_the_results": {"notes": ["With 2% less and more volume (steps of 0.02 in ln V), and the shape and atoms relaxed, in the same magnetic order, the pressure changes by +3.13 and −2.81 GPa, which is a bulk modulus of 148 GPa. Each 1% of volume changes a by 0.38%, b by 0.34% and c by 0.15%, and the angles too.", "The r²SCAN gap changes by −23 meV when squeezed and by +16 meV when stretched, so dE/d ln V is 0.98 eV and dE/dP is −6.6 meV per GPa.", "The least direct gap changes by −16 meV when squeezed and by +10 meV when stretched, so its dE/d ln V is 0.66 eV and its dE/dP is −4.4 meV per GPa. The two sides differ, so that slope is rough.", "The integral of the spin density's size, which is 0.10 μB per atom, changes by −0.39% when squeezed and by +0.36% when stretched, so d ln m/d ln V is 0.19.", "A slope of under 1 eV in the volume is within the method's error, so even its sign is unsure.", "The remaining notes are on the crystal's structure and ground state.", "Without a U, the gap in r²SCAN of a compound with moments on an open d shell can be several times too narrow."]}, "run_times": {"this_property": ["r²SCAN relaxation in a fixed cell, 9 runs (20 atoms, 168 k-points, spin-polarised): from 55 s (2 steps) to 3.3 min (5 steps) on 16 vCPUs (Intel Xeon), summing to 19 min.", "r²SCAN single point with band energies, 3 runs (20 atoms, 168 k-points, bands at 99 k-points, spin-polarised): 54 to 64 s each on 16 vCPUs (Intel Xeon), summing to 3.0 min.", "Together these used 5.8 vCPU-hours."]}}